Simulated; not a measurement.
{"step": "CH2N* → HCN* + H*", "face": "Ir(111)", "about": "Part of a network of reactions for the thermal atomic layer deposition of Ir on itself. The slab was cut from the crystal at rev-vdW-DF2's lattice (a = 3.859 Å), and is 11.1 Å thick, with its lowest 67% of atoms held. In rev-vdW-DF2's tests of this slab with Cl, CO and an adatom, a finer k-mesh than the energies' moved an energy of adsorption by up to 0.02 eV (1.0%), a wider cell (where the site was the same) by 0.05 eV (2.3%), and more held layers by 0.06 eV (2.9%), where the percentages are of those energies' mean size.", "method": "Plane-wave PAW DFT in our DFT code. rev-vdW-DF2 made the structures and vibrations, from starts that learned potentials proposed, and r²SCAN+rVV10, optB88-vdW and RPBE are single points on those structures. optB88-vdW is close kin to rev-vdW-DF2, so their agreement shows little, and RPBE has no dispersion, so it binds large fragments too weakly. A star marks what is adsorbed. Each fragment is alone in its cell on a clean face, where a film that grows is crowded and rough. Energies are electronic, with no zero-point energy unless they say so. The slab is Ir96, with its lowest 64 atoms held, in a cell of 1.03 nm² by 27.5 Å, with a dipole correction. Its k-mesh is 2×2 shifted for structures and 3×3 shifted for energies, which are extrapolated from a Gaussian smearing of 0.2 eV. Each energy had a search for lower electronic states. rev-vdW-DF2's also tested for a magnet, and the other methods have spin only where it found one. Wavenumbers are with the slab held still, so by the reduced mass the stretch of a bond to one of its atoms is too low, by up to about half where that atom is much the lighter. Reactants and products are each at their lowest found, and apart, from runs that aren't among those timed here. Atoms count as bonded within 1.22 times the sum of their covalent radii plus 0.1 Å, and hollows of different stacking aren't told apart.", "search": "The learned potential PET-MAD began 18 scans and 40 guesses with the bonds half made, and refined the lowest, which it also tried at 24 other places. Another learned potential climbed from 32 copies of the lowest tops. DFT tried 2 of the lowest paths, and a lower one may exist. Moves between sites and conformers are taken to be faster than the step. One calculator jumped between all these structures, which is the likely cause of any warning on its trajectory's energy.", "known_errors": ["Against 15 barriers of small molecules on Ru, Rh, Ir and NiAl, derived from measurements (three are those of functionals that match molecular beams, one of them RPBE), the mean absolute error was 0.41 eV (46% of the mean size) in rev-vdW-DF2, 0.50 (55%) in r²SCAN+rVV10, 0.35 (39%) in optB88-vdW and 0.16 (18%) in RPBE. On average rev-vdW-DF2 put the 7 from the gas 0.56 eV (77%) too low, the 5 splittings on the surface 0.29 eV (31%) too low and the 3 recombinations 0.28 eV (22%) too high. In rev-vdW-DF2, 29 differences between them of over 0.2 eV (0.87 on average) were 58% off, and 86% had the right sign. So rev-vdW-DF2 missed our pass mark (0.2 eV and 25%, with differences under 50% off and 85% right in sign). RPBE met it. Trends between faces are barely tested. No measured case had a halogen, a precursor or a large ligand, or was on Mo or a silicide.", "A random 162 steps were searched again on PET-MAD alone, about three times as hard and from another seed. In rev-vdW-DF2 its top was over 0.1 eV lower (about 14% of a typical barrier) in 24, and that much higher in 11. Only 10 of the lower ones were converged saddles that lead to the products, and those were at most 0.5 eV lower.", "As a test of the program alone, VASP made r²SCAN+rVV10 single points on the same structures for 1099 steps of smaller fragments without spin. Its barriers differed from our DFT code's by a mean 0.004 eV (0.6% of their mean size), and by at most 0.03."], "outcome": "The top is a saddle that was converged on DFT's forces, with a negative curvature along its mode. DFT relaxations from its two sides gave the structures before and after it. Those could stop at 0.05 eV/Å, so either may be a shelf and no true minimum. The saddle's mode hardly changes the reacting C–H distance, so it's mainly another motion, such as a turn, a slide or an approach to the slab.", "top_above_the_reactants_eV": {"rev-vdW-DF2": 1.03, "r²SCAN+rVV10": 1.05, "optB88-vdW": 1.06, "RPBE": 1.01, "range": "0.05 eV, 5% of their mean size (0.03 eV without RPBE)"}, "reaction_energy_eV": {"rev-vdW-DF2": 0.27, "r²SCAN+rVV10": 0.24, "optB88-vdW": 0.3, "RPBE": 0.27, "range": "0.06 eV, 22% of their mean size (0.06 eV without RPBE)", "signs": "agree"}, "rates": {"about": "By transition-state theory, at kT/h over the highest in free energy of the top and the two sides, with no tunnelling, diffusion or count of equivalent paths. Where two fragments meet, a constant is per site, and is to be multiplied by both coverages. The adsorbate's atoms vibrate harmonically on a rigid slab, with imaginary modes and those under 50 cm⁻¹ raised to that, which understates the entropy of what is loosely bound.", "°C": [200, 300, 400], "forward": {"rev-vdW-DF2_zero_point_change_to_the_top_eV": -0.11, "rev-vdW-DF2_prefactor_over_the_top_at_300_°C_per_s": "7.3e+12", "log10_rate_constant_per_s": {"rev-vdW-DF2": [3.0, 4.8, 6.0], "r²SCAN+rVV10": [2.8, 4.6, 5.8], "optB88-vdW": [2.7, 4.5, 5.8], "RPBE": [3.2, 4.9, 6.1], "range": [0.5, 0.4, 0.3], "range_without_RPBE": [0.3, 0.3, 0.2]}}, "backward": {"rev-vdW-DF2_zero_point_change_to_the_top_eV": 0.04, "rev-vdW-DF2_prefactor_over_the_top_at_300_°C_per_s": "3.4e+12", "log10_rate_constant_per_s": {"rev-vdW-DF2": [4.0, 5.5, 6.5], "r²SCAN+rVV10": [3.5, 5.0, 6.1], "optB88-vdW": [4.0, 5.5, 6.5], "RPBE": [4.2, 5.6, 6.6], "range": [0.7, 0.6, 0.5], "range_without_RPBE": [0.5, 0.5, 0.4]}}}, "in_rev-vdW-DF2": {"apart": {"CH2N*": "C to 1 Ir; N to 3 Ir", "HCN*": "C to 2 Ir; N to 2 Ir", "H*": "H to 1 Ir"}, "along_the_path": {"before": {"eV_against_the_top_on_the_structures_mesh": -1.04, "parting_C1–H2_Å": 1.09, "bonded": "C to 1 Ir; N to 3 Ir"}, "top": {"eV_against_the_top_on_the_structures_mesh": 0.0, "parting_C1–H2_Å": 1.2, "bonded": "C to 2 Ir; H to 1 Ir; N to 2 Ir"}, "after": {"eV_against_the_top_on_the_structures_mesh": -0.61, "parting_C1–H2_Å": 2.7, "bonded": "C to 2 Ir; H to 2 Ir; N to 2 Ir"}}, "at_the_top": {"bonds_to_the_slab_Å": {"C1–Ir(s)": [2.15, 2.41], "H2–Ir(s)": [1.88], "N4–Ir(s)": [2.0, 2.18]}, "own_bonds_Å": {"C1–H2": 1.2, "C1–H3": 1.1, "C1–N4": 1.36}, "bader_charge_e": -0.45, "bader_charges_e": {"C1": 0.27, "H2": 0.03, "H3": 0.11, "N4": -0.86}, "work_function_eV": {"clean": 5.75, "with_it": 5.34}, "d_band_centre_of_the_bonded_atoms_when_clean_eV": -2.13, "largest_move_of_a_slab_atom_Å": 0.13, "wavenumbers_cm-1": "48i 242 316 360 466 672 888 1025 1149 1447 1975 2999", "structure_Å": "C1 0.00 0.00 1.88; H2 1.19 -0.02 1.87; H3 -0.32 -0.65 2.71; N4 -0.62 1.19 1.65; Ir(s) -1.24 -0.24 0.13; Ir(s) 1.53 -0.24 0.03; Ir(s) 0.11 2.20 0.08"}}, "run_times": ["a search for a fragment's poses with the learned potential PET-MAD (100 atoms): 245 s on 16 vCPUs (AMD EPYC).", "a search for a step's saddles with the learned potential PET-MAD (100 atoms): 1,372 s on 16 vCPUs (AMD EPYC).", "rev-vdW-DF2 search for a saddle and its ends in our DFT code, with the learned potential PET-MAD choosing the steps (100 atoms): 1,648 s on 16 vCPUs (AMD EPYC).", "rev-vdW-DF2 relaxation of a slab in our DFT code (96 atoms): 58 s on 16 vCPUs (AMD EPYC).", "rev-vdW-DF2 single point on a slab in our DFT code, with a search for lower electronic states, 3 runs (96 to 100 atoms): 30 to 788 s each on 16 vCPUs (AMD EPYC).", "r²SCAN+rVV10 single point on a slab in our DFT code, with a search for lower electronic states, 2 runs (96 to 100 atoms): 206 to 322 s each on 16 vCPUs (AMD EPYC).", "optB88-vdW single point on a slab in our DFT code, with a search for lower electronic states, 2 runs (96 to 100 atoms): 52 to 96 s each on 16 vCPUs (AMD EPYC).", "RPBE single point on a slab in our DFT code, with a search for lower electronic states, 2 runs (96 to 100 atoms): 39 to 88 s each on 16 vCPUs (AMD EPYC).", "searches for saddles and their ends with a learned potential, and not DFT (100 atoms): 16 s on one shared H100.", "rev-vdW-DF2 force constants of an adsorbate by finite differences in our DFT code (100 atoms): 883 s on 16 vCPUs (AMD EPYC)."]}